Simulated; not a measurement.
{"formula": "ZrS3", "space_group": "P2_1/m", "property": "the optical frequencies, with the atoms that move in each", "method": {"name": "lattice dynamics at Γ, starting from the crystal as relaxed in r²SCAN+rVV10", "program": "our DFT code", "run_in": "r²SCAN+rVV10", "as_run": ["Our DFT code calculated the vibrations at Γ from displacements in r²SCAN+rVV10, for the relaxed crystal."], "in_general": "The harmonic frequencies at the zone centre of the primitive cell are calculated in the ground state's own method and magnetic order, for a metal or an insulator. They leave out the longitudinal shift, anharmonicity and the rest of the zone, so they can't show that a crystal is stable. Against 15 or more crystals' measurements, r²SCAN's and HSE06's highest frequency was typically 2 or 3% off, more if soft. Our DFT code gives the force constants, or VASP the forces on displaced atoms, from which our own scripts take them. The scripts impose the crystal's symmetry and the acoustic sum rule, and find the modes."}, "notes": ["Our DFT code calculated the vibrations at Γ from displacements in r²SCAN+rVV10, for the relaxed crystal."], "values": {"lowest_optical_vibration_at_Γ_in_cm⁻¹": 83, "highest_vibration_at_Γ_without_the_longitudinal_shift_in_cm⁻¹": 537}, "structure": {"cell": {"a": 5.147, "b": 3.637, "c": 9.014, "beta": 97.38}, "sites": [["Zr", "2e", 0.2153, 0.25, 0.3453], ["S", "2e", 0.0274, 0.25, 0.8285], ["S", "2e", 0.626, 0.25, 0.8317], ["S", "2e", 0.7375, 0.25, 0.4456]], "relaxed_in": "r²SCAN+rVV10", "starting_structure": "a calculated one from the Materials Project"}, "notes_on_the_results": {"notes": ["Optical vibrations at Γ in cm⁻¹, each with the element that has the largest share of its kinetic energy: 83 (74% S), 97 (55% Zr), 99 (90% S), 120 (56% S), 137 (100% S), 142 (100% S), 150 (51% Zr), 218 (99% S), 233 (97% S), 236 (100% S), 238 (57% S), 242 (50% Zr), 273 (76% S), 276 (77% S), 284 (75% S), 298 (59% S), 318 (78% S), 323 (92% S), 349 (72% S), 533 (99% S), 537 (99% S). In a polar crystal these are the transverse frequencies.", "Each element's frequency in cm⁻¹, if one of its atoms moved in every primitive cell, all in step, with the other atoms held, as a root mean square over sites and directions: Zr 201 and S 274. That leaves out the forces between an atom and its own copies, the nearest 3.6 Å away, so an atom that moved alone could be far faster. The root mean square of all the frequencies at Γ, with the three acoustic ones as zero, is 258 cm⁻¹."]}, "run_times": {"this_calculation": ["Our DFT code, r²SCAN+rVV10 finite-difference Γ-point phonons with their ground state (8 atoms, 96 k-points): 19 s on 16 vCPUs (AMD EPYC)."]}}